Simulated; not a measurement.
{"formula": "Ba5B4O10F2", "space_group": "C2/c", "property": "refractive index and optical absorption", "method": {"name": "r²SCAN by independent particles, moved to HSE06's gap, without excitons, local fields, phonons or spin–orbit coupling", "program": "dft", "known_error": "In our tests on 54 crystals with direct gaps over 1.2 eV, it missed the refractive index measured below the gap by 3% on average, while Abbe numbers were about a quarter too high, and absorption near the edge was often only half the measured."}, "notes": ["The onsets share the error of HSE06's gap. In our tests on 19 crystals other than halides to which it gave over 6 eV, HSE06 missed the measured gap, mostly an edge of absorption, by 0.65 eV on average, and was usually too narrow.", "The remaining notes are on the crystal's structure and ground state.", "The gap in r²SCAN is typically 20 to 30% too narrow, by our tests."], "values": {"refractive_index_at_long_wavelengths": 1.7, "electronic_permittivity": 2.88, "refractive_index_at_589_nm": 1.71, "refractive_index_at_589_nm_by_polarisation": {"at 24° from c": 1.7, "at 30° from a": 1.72, "along b": 1.72}, "birefringence_at_long_wavelengths": 0.023, "birefringence_at_589_nm": 0.024, "abbe_number": 62, "onset_of_direct_absorption_at_1_per_μm_eV": 6.71, "onset_above_band_gap_eV": 0.37, "onset_of_direct_absorption_at_10_per_μm_eV": 7.46, "direct_absorption_at_589_nm_per_μm": 0, "efficiency_of_an_ideal_solar_cell_0.5_μm_thick_by_direct_absorption_percent": 0.0}, "structure": {"cell": {"a": 20.719, "b": 7.129, "c": 8.594, "beta": 95.05}, "sites": [["Ba", "4e", 0, 0.0537, 0.25], ["Ba", "8f", 0.0851, 0.3838, 0.607], ["Ba", "8f", 0.1998, 0.1127, 0.3065], ["B", "8f", 0.0943, 0.1828, 0.994], ["B", "8f", 0.1882, 0.3685, 0.9155], ["O", "8f", 0.0417, 0.2681, 0.9186], ["O", "8f", 0.0958, -0.0008, 0.54], ["O", "8f", 0.1503, 0.2983, 0.0346], ["O", "8f", 0.187, 0.2637, 0.7833], ["O", "8f", 0.2204, 0.469, 0.4414], ["F", "8f", 0.0805, 0.3235, 0.3033]], "relaxed_in": "r²SCAN", "starting_structure": "a measured one from the Crystallography Open Database"}, "ground_state": {"method": "r²SCAN", "program": "dft", "energy_above_hull_meV_per_atom": 0, "magnetic_order": "none"}, "notes_on_the_results": {"notes": ["Every transition is moved up by 1.06 eV, which makes the least direct gap 6.36 eV, as in HSE06. The band gap in HSE06 is 6.34 eV, and without phonons nothing is absorbed between the two.", "The transition across r²SCAN's least direct gap, at Γ, is weak: its Kane energy 2|p|²/m is 0.11 eV, as a mean over polarisations. The first transition at that point whose mean Kane energy is 1 eV or more lies 1.69 eV higher.", "Direct absorption that is under 1 per μm, but can still matter in a thick piece, begins at the least direct gap of 6.36 eV.", "Some polarisation reaches 1 per μm at 6.67 eV, and at 6.86 eV all of them do, a spread of 0.19 eV. The first polarisation lies nearly perpendicular to the bc plane and the last at 14° from c, 82° apart.", "Up to 13 eV, the mean ε₂, smoothed, has a peak of 3.4 at 10.7 eV."]}, "run_times": {"this_property": ["HSE06 single point with band energies (42 atoms, 15 k-points, bands at 1 k-point): 37 s on 16 vCPUs (AMD EPYC).", "r²SCAN single point with independent-particle optics, 2 runs (42 atoms, 32 k-points): 21 s (1 k-point for the optics, 132 empty bands) and 11 min (182 empty bands) on 16 vCPUs (AMD EPYC).", "Together these used 3.3 vCPU-hours."]}}